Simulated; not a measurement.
{"reaction": "CuCl(N2) → CuCl + N2", "what": "Loss of N2 from chloro(dinitrogen)copper as a neutral molecule, in the gas", "ligands": {"N2": "dinitrogen"}, "about": "Each species is calculated as one uncharged molecule in vacuum, in its lowest form found, whatever its form in a real solid, liquid or vapour. Molecules are chosen to fill series, and some have never been made.", "series": ["Loss of N2 from MCl(N2) as a neutral molecule, in the gas", "Loss of L from CuClL as a neutral molecule, in the gas", "Loss of N2 from Cu(N2)Z as a neutral molecule, in the gas"], "method": {"program": "The DFT code, in Gaussian basis sets, with all electrons and scalar relativity (X2C).", "structures": "Shapes, conformers and spins were searched with the learned potential OrbMol-v2. The lowest few of each spin were then relaxed in PBE0-D3(BJ), which also gave the harmonic vibrations. That used x2c-TZVPPall on C and H, and the energies' basis on other atoms.", "energies": "Single points on those structures, each with a search for lower electronic states, in x2c-TZVPPall (quadruple zeta from K on) with added diffuse functions, and with no counterpoise correction. Open shells are unrestricted, and so is a singlet where that lowers it. Each species has the spin that is lowest in ωB97M-V, which is the main method. ωB97M(2) is a double hybrid. Its second-order term can fail badly for a partly filled d shell, above all in the first row.", "CCSD(T)": "On restricted Hartree–Fock orbitals, in x2c-TZVPPall, plus MP2's change on going to x2c-QZVPPall with added diffuse functions. Hf to Hg instead have cc-pwCVTZ-PP and cc-pwCVQZ-PP, with core potentials. The valence is correlated, with any shells just under it, and the rest is frozen. It isn't extrapolated to a complete basis.", "thermal_terms": "An ideal gas at 1 bar, of rigid rotors with PBE0-D3(BJ)'s unscaled harmonic vibrations. The entropy of modes under about 100 cm⁻¹ is damped by Grimme's formula. Only one conformer counts, so entropies and free energies of floppy molecules are rough. All the methods share these terms, and the spin–orbit shift.", "charges_and_bond_orders": "Intrinsic charges and spin populations come from the DFT code's own form of intrinsic atomic orbitals, and bond orders are Wiberg–Mayer indices in similar orbitals.", "spin_orbit_coupling": "Only degenerate radicals' first-order lowering is counted, from their PBE0 orbitals, or for a free atom from the DFT code's built-in PBE atom."}, "check_against_measurements": "On 25 measured binding enthalpies of neutral ligands (mostly CO on transition metals, and amines and ethers on group 13), ωB97M-V is off by a mean of 13 kJ/mol (12%), and misses the marks that were set beforehand. Its changes between like molecules are 52% off, and 23 of the 27 clear ones have the right sign. The other methods' mean errors are PBE0-D3(BJ) 14% (a miss), r²SCAN-D4 17% (a miss), ωB97M(2) 27% (a miss), CCSD(T) 9.9% on 18. CCSD(T)'s leaves out 2 cases with a free Cu atom or opposed spins, withheld by a rule made after this check showed that such values can be far off.", "check_of_the_search": "Of 139 random reactions that were searched again, with 2.5 times the effort and other random starts, 0 of 263 species and 2 of 32 saddles came out over 4 kJ/mol lower. The largest fall in a barrier was 41 kJ/mol (13%). The reaction enthalpies moved by a mean of 0.1 kJ/mol (0.04%). That leaves out 1 whose repeat hadn't ended.", "doubts": ["Some of these results are doubtful; see the notes after them."], "products_less_reactants": {"enthalpy_at_298_K_kJ_per_mol": {"ωB97M-V": 89.5, "PBE0-D3(BJ)": 107.4, "r²SCAN-D4": 144.3, "ωB97M(2)": 124.7, "CCSD(T)": 116.8}, "agreement": "The 5 values agree on its sign. They span 55 kJ/mol, or 61% of ωB97M-V's.", "its_parts_kJ_per_mol": {"ωB97M-V electronic energy": 94.6, "spin–orbit shift": 0.0, "PBE0-D3(BJ) zero-point energy": -6.9, "heating to 298 K": 1.7}, "PBE0-D3(BJ)_entropy_at_298_K_J_per_mol_K": 136, "ωB97M-V_Gibbs_energy_at_1_bar_kJ_per_mol": {"298 K": 49, "500 K": 21, "700 K": -7}, "D3(BJ)_dispersion's_part_of_PBE0's_value_kJ_per_mol": 3.7}, "the_broken_bond_in_PBE0-D3(BJ)": {"ligand": "N2", "distances_Å": {"Cu–N": 1.804}, "bond_order": 0.41, "relaxed_force_constant_N_per_m": 196, "ligand's_intrinsic_charge_e": 0.01, "ligand's_Bader_charge_e": -0.05, "electronic_energy_to_part_the_unrelaxed_fragments_kJ_per_mol": 113, "their_relaxation_afterwards_kJ_per_mol": {"the rest": 0, "the ligand": 0}}, "ceilings_on_the_rate": {"method": "A rough ceiling, as no path was searched: the equilibrium constant, times the rate at which the two products would rejoin if every collision of hard spheres 5 Å across did so, and at most kT/h. A barrier to rejoining, a change of spin or the need to line up makes the real rate lower, perhaps by powers of ten. It's the forward rate alone, in the high-pressure limit, so a small molecule at a reactor's pressure can be far slower, and a surface far faster. The rates aren't checked against measurements, and an error of 10 kJ/mol changes one 8-fold at 300 °C. The methods share their entropies, whose error can be tenfold too, and isn't in the spread.", "200 °C": {"log10_of_the_rate_per_s": {"ωB97M-V": 7.2, "PBE0-D3(BJ)": 5.2, "r²SCAN-D4": 1.2, "ωB97M(2)": 3.3, "CCSD(T)": 4.2}, "spread_across_methods_in_powers_of_ten": 6.1, "in_ωB97M-V": {"set_by": "the products' parting", "ΔH_kJ_per_mol": 88, "log10_of_the_prefactor_of_exp(−ΔH/RT)_per_s": 16.9}}, "300 °C": {"log10_of_the_rate_per_s": {"ωB97M-V": 8.9, "PBE0-D3(BJ)": 7.3, "r²SCAN-D4": 3.9, "ωB97M(2)": 5.7, "CCSD(T)": 6.4}, "spread_across_methods_in_powers_of_ten": 5.0, "in_ωB97M-V": {"set_by": "the products' parting", "ΔH_kJ_per_mol": 87, "log10_of_the_prefactor_of_exp(−ΔH/RT)_per_s": 16.8}}, "400 °C": {"log10_of_the_rate_per_s": {"ωB97M-V": 10.1, "PBE0-D3(BJ)": 8.7, "r²SCAN-D4": 5.8, "ωB97M(2)": 7.4, "CCSD(T)": 8.0}, "spread_across_methods_in_powers_of_ten": 4.3, "in_ωB97M-V": {"set_by": "the products' parting", "ΔH_kJ_per_mol": 86, "log10_of_the_prefactor_of_exp(−ΔH/RT)_per_s": 16.8}}}, "species": [{"species": "CuCl(N2)", "name": "chloro(dinitrogen)copper", "formula": "ClCuN2", "spin": "singlet", "starts_relaxed": {"by the learned potential": 32, "by DFT, until clearly higher": 4}, "in_PBE0-D3(BJ)": {"bonds_to_the_centre": [{"ligand": "Cl", "count": 1, "distances_Å": {"Cu–Cl": 2.049}, "bond_order": 0.56, "relaxed_force_constant_N_per_m": 249, "ligand's_intrinsic_charge_e": -0.65}, {"ligand": "N2", "count": 1, "distances_Å": {"Cu–N": 1.804}, "bond_order": 0.41, "relaxed_force_constant_N_per_m": 196, "ligand's_intrinsic_charge_e": 0.01}], "angles_degrees": {"Cl–Cu–N": [180]}, "centre's_charge_e": {"intrinsic": 0.65, "Bader": 0.66}, "dipole_moment_D": 4.95, "highest_filled_level_eV": -7.77, "orbital_gap_eV": 5.34, "zero_point_energy_kJ_per_mol": 24.2, "entropy_at_298_K_J_per_mol_K": 293, "strongest_harmonic_infrared_bands_[cm⁻¹,km/mol]": [[348, 32], [484, 2], [2423, 168]], "atoms_Å": "Cu 0.000 0.000 0.000; Cl -1.623 0.598 1.098; N 1.430 -0.524 -0.967; N 2.298 -0.841 -1.553"}}, {"species": "CuCl", "name": "copper monochloride", "formula": "ClCu", "spin": "singlet", "spins_tried": ["singlet", "triplet"], "starts_relaxed": {"by the learned potential": 14, "by DFT, until clearly higher": 2}, "in_PBE0-D3(BJ)": {"bonds_to_the_centre": [{"ligand": "Cl", "count": 1, "distances_Å": {"Cu–Cl": 2.05}, "bond_order": 0.71, "relaxed_force_constant_N_per_m": 229, "ligand's_intrinsic_charge_e": -0.6}], "centre's_charge_e": {"intrinsic": 0.6, "Bader": 0.56}, "dipole_moment_D": 4.89, "highest_filled_level_eV": -7.52, "orbital_gap_eV": 4.52, "zero_point_energy_kJ_per_mol": 2.5, "entropy_at_298_K_J_per_mol_K": 237, "strongest_harmonic_infrared_bands_[cm⁻¹,km/mol]": [[414, 19]], "atoms_Å": "Cu 0.000 0.000 0.000; Cl -1.298 -1.571 -0.228"}}, {"species": "N2", "name": "nitrogen", "formula": "N2", "smiles": "N#N", "spin": "singlet"}], "notes_on_the_results": {"doubts": ["ωB97M-V's reaction energy is 27 kJ/mol below CCSD(T)'s 122 (both electronic), so the main value is unsure."]}, "run_times": ["search over shapes, conformers and spins, with the learned potential OrbMol-v2, 3 runs (2 to 4 atoms): 12 to 23 s each on 4 vCPUs (AMD EPYC).", "PBE0-D3(BJ) relaxations and vibrations, in the DFT code, 3 runs (2 to 4 atoms): 4 to 235 s each on 4 vCPUs (AMD EPYC).", "single points in four functionals, with PBE0's charges and bond orders, in the DFT code, 3 runs (2 to 4 atoms): 9 to 79 s each on 4 vCPUs (AMD EPYC).", "CCSD(T) in a triple-zeta basis, and MP2 in a quadruple-zeta one, in the DFT code (4 atoms): 20 s on 8 vCPUs (AMD EPYC).", "CCSD(T) in a triple-zeta basis, and MP2 in a quadruple-zeta one, in the DFT code, 2 runs (2 atoms): 3 to 8 s each on 4 vCPUs (AMD EPYC).", "PBE0-D3(BJ) single points of the two unrelaxed fragments, in the DFT code (2 atoms): 16 s on 4 vCPUs (AMD EPYC)."]}